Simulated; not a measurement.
{"formula": "Tl3Ba2US6", "space_group": "C2/m", "property": "Bader charges", "method": {"name": "r²SCAN+rVV10, with Bader's analysis of the density", "program": "our DFT code", "known_error": "In our tests on over 100 crystals, our DFT code's and VASP's mean charges of an element differed by 0.01 e in the median, and by about 0.3 e at most, in perchlorates, where our DFT code's match a calculation with all the electrons."}, "notes": ["A Bader charge is not an oxidation state: in a salt it's usually smaller, and in an alloy it also counts how the atoms share the space.", "Our own script averages the atoms' charges, and gives any maximum of the density on a bond between two like atoms of a non-metal or metalloid to those atoms.", "The values leave out spin–orbit coupling.", "The remaining notes are on the crystal's structure and ground state.", "A partly filled 5f shell has several states in r²SCAN, and a calculation can end in one that is up to 0.1 eV per atom above the lowest, with another gap and another ranking of the magnetic orders.", "The ground state's moments on uranium are the spins alone, without the orbital moments that spin–orbit coupling brings. The real moments on uranium, and their order, may be quite different, or they may vanish.", "r²SCAN puts the filled 5f levels of uranium too high and the empty ones too low, so the real gap may be much wider than r²SCAN's.", "With spin–orbit coupling a gap in r²SCAN+rVV10 is usually too narrow, so it needn't be nearer the real one than the gap without.", "r²SCAN+rVV10 can choose the wrong magnetic order, or give one to a crystal that really has none."], "values": {"mean_charges_e": {"Tl": 0.58, "Ba": 1.48, "U": 2.16, "S": -1.14}, "mean_basin_volumes_Å3": {"Tl": 32.6, "Ba": 27.3, "U": 18.6, "S": 31.0}}, "structure": {"cell": {"a": 7.633, "b": 13.117, "c": 7.544, "beta": 109.01}, "sites": [["Tl", "2a", 0, 0, 0], ["Tl", "4g", 0, 0.3361, 0], ["Ba", "4h", 0, 0.1663, 0.5], ["U", "2d", 0, 0.5, 0.5], ["S", "4i", 0.2887, 0, 0.7237], ["S", "8j", 0.2118, 0.3588, 0.7083]], "relaxed_in": "r²SCAN+rVV10", "starting_structure": "a calculated one from the Alexandria database"}, "ground_state": {"method": "r²SCAN+rVV10", "program": "our DFT code", "energy_above_hull_meV_per_atom": 11, "magnetic_order": "antiferromagnetic"}, "notes_on_the_results": {"notes": ["The remaining notes are on the crystal's structure and ground state.", "The spins lie 7.5 Å or more apart and hardly couple, so they would be paramagnetic at all but the lowest temperatures."]}, "run_times": {"this_property": ["Our DFT code, r²SCAN+rVV10 single point with Bader charges (24 atoms, 75 k-points, spin-polarised): 2.0 min on 16 vCPUs (Intel Xeon)."]}}